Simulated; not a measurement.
{"material": "amorphous Hf₆₀Sc₃₀Al₁₀ oxynitride with 31% N", "nominal_atomic_percent": {"Al": 3.91, "Hf": 23.45, "N": 18.88, "O": 42.03, "Sc": 11.73}, "how_its_cells_were_made": "The learned potential PET-MAD-S 1.6 cooled 6 melts of about 100 atoms (starting temperature 4400 to 4500 K) at 98 to 300 K/ps, with its pressure corrected to DFT's, to 45% of their starting temperature, and then to 300 K in a few ps. VASP, in r²SCAN+rVV10 without spin, then relaxed each glass's atoms and volume at 0 K. Springs kept the hot anions from pairing. So fast a quench leaves more disorder than a real glass has, and the composition may really crystallise or unmix.", "cell": "Number 6 of 6. One cell's values scatter about the glass's.", "atoms_in_the_cell": {"Al": 3, "Hf": 24, "N": 19, "O": 42, "Sc": 12}, "structure": {"method": "A learned potential's quench, last relaxed in r²SCAN+rVV10 by our DFT code.", "cubic_cell_side_angstrom": 10.637, "positions_angstrom": {"Al": [[3.48, 10.38, 5.02], [0.46, 9.52, 6.09], [1.08, 5.03, 9.47]], "Hf": [[0.3, 6.77, 3.79], [4.14, 6.6, 9.03], [9.05, 5.27, 1.19], [0.4, 10.36, 3.22], [1.07, 7.65, 0.49], [3.14, 2.49, 3.07], [5.4, 0.54, 2.06], [6.02, 5.84, 0.98], [0.24, 3.15, 2.82], [5.85, 2.64, 4.62], [7.33, 7.24, 9.2], [6.79, 2.88, 9.55], [8.11, 5.25, 4.27], [8.02, 0.05, 4.26], [1.13, 1.81, 8.76], [9.15, 1.08, 0.57], [8.31, 8.49, 1.79], [5.92, 5.0, 6.85], [5.98, 7.9, 4.0], [8.55, 7.69, 5.88], [9.69, 10.06, 8.82], [2.87, 4.16, 5.86], [2.31, 0.13, 0.62], [8.07, 1.8, 6.97]], "N": [[6.75, 6.43, 5.6], [3.85, 5.65, 7.05], [4.92, 6.89, 2.53], [2.72, 8.86, 10.4], [9.4, 2.93, 1.33], [4.44, 8.8, 5.08], [6.64, 9.51, 2.77], [7.5, 3.61, 5.36], [2.81, 0.9, 9.28], [1.61, 3.1, 4.5], [7.15, 4.99, 2.57], [0.24, 0.59, 10.21], [10.0, 5.0, 3.1], [7.79, 6.92, 0.55], [8.44, 1.18, 9.0], [6.05, 5.84, 8.65], [10.33, 8.8, 4.5], [7.28, 4.27, 0.16], [9.82, 6.1, 5.52]], "O": [[1.89, 6.89, 2.2], [4.22, 8.32, 7.87], [10.56, 8.34, 9.53], [4.27, 1.09, 4.16], [6.93, 1.45, 0.53], [8.1, 7.43, 3.64], [7.21, 9.2, 5.44], [4.79, 3.17, 6.39], [2.21, 2.61, 7.1], [5.97, 0.91, 8.12], [2.02, 6.51, 9.37], [0.71, 0.12, 7.51], [4.13, 5.31, 0.23], [1.47, 1.33, 2.32], [9.77, 8.79, 7.14], [9.17, 10.45, 2.33], [10.08, 1.55, 3.93], [10.63, 5.68, 0.0], [7.08, 1.48, 3.26], [8.41, 9.64, 10.57], [2.3, 3.97, 1.94], [5.44, 7.59, 10.35], [2.2, 6.1, 4.73], [5.24, 10.17, 0.33], [8.77, 6.57, 7.92], [0.96, 9.44, 1.59], [1.68, 3.47, 9.82], [6.64, 0.98, 5.66], [1.65, 10.58, 4.99], [7.07, 9.02, 8.23], [7.54, 3.69, 7.86], [9.99, 2.73, 7.05], [4.08, 4.09, 4.2], [3.78, 0.08, 6.76], [5.24, 2.78, 2.51], [10.04, 7.4, 1.9], [1.65, 8.34, 6.87], [3.62, 10.03, 2.28], [3.67, 1.67, 1.15], [9.21, 0.45, 6.0], [0.44, 5.11, 7.86], [4.83, 3.07, 9.32]], "Sc": [[0.23, 7.15, 7.92], [6.68, 10.45, 9.67], [4.29, 8.51, 1.14], [4.13, 1.79, 7.85], [5.68, 9.73, 6.77], [0.57, 1.81, 5.71], [2.7, 9.61, 8.37], [3.27, 5.68, 2.87], [3.46, 3.4, 0.13], [3.3, 7.4, 6.08], [7.24, 3.07, 1.91], [9.32, 4.69, 7.05]]}}, "density": {"method": "The volume that VASP's r²SCAN+rVV10 gave after the learned potential's quench.", "known_error": "It was 4% from the measured density (root mean square) in 45 oxide glasses and dense films.", "g_per_cm3": 8.06}, "thermal_conductivity": {"method": "Calculated by the harmonic theory of Allen and Feldman, in r²SCAN+rVV10 without spin, by our plane-wave PAW DFT code. That relaxed the cell's atoms again at its volume, to 0.003 eV/Å, and found its force constants by perturbation theory, at 500 eV and Γ. They were interpolated to 4×4×4 wavevectors, with the long-ranged forces of the Born charges. A mode's diffusivity sums its couplings to the others by the heat flux, and we gave that sum's delta function a Gaussian's standard deviation of 1.2 meV, which is four spacings of the lower half of the modes. The modes have Bose–Einstein statistics, and the structure is frozen at every temperature. Anharmonicity, the long free paths of sound waves, any electrons' heat and a film's interfaces are left out.", "known_error": "It usually reads low, and it failed its check on films. For about 55 bulk oxide glasses at room temperature, it gave a median 0.8 of the measured value, and 0.65 to 1.1 for eight in ten. About a quarter of those were measured as diffusivities, which we multiplied by our own heat capacities. For 19 oxide and nitride films the median was 0.8 too, but that range was 0.5 to 1.6, and it predicted the changes between one laboratory's films no better than assuming none. In–Zn and In–Ga–Zn oxides read 0.45 to 0.75, and no oxide of Hf or Zr could be checked. Other temperatures are nearly unchecked, and the cold values can be much lower still, as Si₃N₄'s was at 100 K.", "at_300_k_w_per_m_k": 0.876, "along_x_y_and_z_at_300_k_w_per_m_k": [0.816, 0.893, 0.92], "by_temperature_w_per_m_k": {"100 K": 0.391, "150 K": 0.568, "200 K": 0.705, "250 K": 0.805, "300 K": 0.876, "400 K": 0.965, "500 K": 1.01, "600 K": 1.04}}, "dielectric_response": {"method": "Perturbation theory in r²SCAN+rVV10 by our DFT code, on a shifted 2×2×2 mesh, with the ions' part from the harmonic modes at Γ. One soft mode can dominate that part in a cell.", "known_error": "These weren't themselves checked against measurements. In 356 oxide cells both constants were a median 2% above those of a method in VASP, whose static constant erred by about 25% against measured oxides. That one was 1.6 to 1.8 times too high for five of nine films with much La or Zr, and only 0.4 to 0.6 of the four highest measured constants, those of Nb₂O₅, SrTa₂O₆, LaLuO₃ and a bismuth borate.", "electronic_dielectric_constant": 5.42, "static_dielectric_constant": 23.3, "mean_born_charges_e": {"Al": 3.11, "Hf": 4.85, "N": -3.22, "O": -2.61, "Sc": 3.75}}, "notes_on_the_results": {"remarks": ["3 of the 6 melts showed Bragg peaks at first, and ended amorphous only when cooled again, faster."]}, "run_times": ["r²SCAN+rVV10 relaxation, perturbation theory with a field and Allen–Feldman sums in our DFT code (100 atoms): 845 s on 16 vCPUs (AMD EPYC)."]}